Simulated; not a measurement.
{"material": "amorphous SiO₂/largely crystalline HfO₂ with an oxide layer of 50% B and 50% In", "family": "dipole layers between amorphous silica and largely crystalline hafnia", "design": {"dopant": "B", "codopant": "In", "share": 50}, "added_cations_1e14_per_cm2": {"B": 3.63, "In": 3.63}, "method": "Learned potentials made this structure. NEP89 quenched the two films, and PET-MAD relaxed them, and then, with every mass set to 25 u, melted the middle of the stack at 5000 K, held it at 3200 K for 4.5 ps, cooled it to 1400 K in 9 ps and then to 100 K, and relaxed it. r²SCAN at 500 eV (PAW, Γ point, dipole correction) then relaxed it for up to 12 steps, towards 0.12 eV/Å. Atoms tagged 0 stayed where the potentials put them, and those tagged 2 moved as one body. The undoped stacks' and crystalline oxides' values were calculated beforehand in the DFT code, with the same PAW files. A threshold shift is the vacuum step of a blank, which is the same stack with a layer of HfO₂, less this stack's.", "check_against_measurements": "This method missed its check: for six elements, differences between mean shifts were 0.32 V off, where 0.25 was allowed and predicting no change gives 0.44. That supports a large change's direction, and not its size. The other quantities are unchecked. No measured shift was compared for B. No measured shift was compared for In.", "limits": "There is no silicon channel, gate metal or fixed charge, and the layer was put at the interface by hand. The potentials have no explicit long-range electrostatics. PET-MAD's energies favour large dipoles more than r²SCAN's do, so it probably exaggerates differences between layers. The slab's free faces can set its gap. The melt's height is fixed by an assumed volume for each oxide, which the added thickness mostly repeats.", "note": "This is one small glass. Its step scatters from glass to glass by 0.6 to 1.2 V, depending on the layer, so only the mean of many is a prediction. A state's shares are as the DFT code divides it among the atoms, and another division would give other shares.", "zero_of_the_shifts": "The blank only adds HfO₂ to HfO₂, which should shift nothing, yet its vacuum step lies 0.26 ± 0.05 V from that of the stack with no layer, for an unknown cause. So the zero of these shifts is unsure by about that much, and those from the blank were mostly more negative than the measured ones. This layer's mean shift is negative from the blank and positive from the stack with no layer, so the calculation doesn't show which way it moves a threshold.", "threshold_shift_of_all_cells_V": {"mean": -0.071, "standard_error": 0.074, "cells": 126, "mean_from_the_stack_with_no_layer": 0.189}, "r2SCAN": {"vacuum_step_hafnia_less_silica_eV": -1.169, "slab_gap_eV": 3.377, "highest_filled_state_shares": {"O": 0.96, "Si": 0.0, "Hf": 0.04, "In": 0.0, "B": 0.0}, "lowest_empty_state_shares": {"O": 0.53, "Si": 0.01, "Hf": 0.08, "In": 0.36, "B": 0.02}, "threshold_shift_V": 0.285, "largest_force_left_eV_per_angstrom": 0.672, "dopants": {"B": {"effective_coordination_number": 2.98, "oxygen_bond_angstrom": 1.363, "share_of_its_oxygens_on_Si": 0.27, "share_of_its_oxygens_on_Hf": 0.45}, "In": {"effective_coordination_number": 4.65, "oxygen_bond_angstrom": 2.116, "share_of_its_oxygens_on_Si": 0.29, "share_of_its_oxygens_on_Hf": 0.5}}, "Si_O_Si_bridges": 44, "oxygens_on_one_Si": 8, "O_O_bonds": 0}, "structure_from_the_learned_potentials": {"cell_angstrom": [10.5, 10.5, 29.0], "elements": "O Si O O O O Si O O O Si O O Si O O Si Si Si O O Si O O O Si Si O Si O O O Si O O Si Si O O Si O Si O Si O O O O Si Si O O Si O O Si O O Si O O O O O O O Si O O O Si O O O Hf O O O O O Hf O O Hf O O Hf O O O Hf O O O Hf O O O Hf O Hf O O O O O O O O O O O Hf O O Hf Hf Hf O O Hf O O Hf Hf Hf Hf Hf Hf Hf O O O Hf Hf Hf O O O O O O Hf O O In O O O B O B O In O O B In O B In O O O", "tags": "01001000101100110111010010110011010010011000100000010010000101110110111111221222111211221221211221211122211212222211212222212122211111112111121211111111111111111111", "positions_angstrom": [[7.891, 5.193, 6.488], [9.288, 1.983, 10.716], [6.822, 0.282, 8.218], [1.609, 0.13, 8.168], [1.825, 2.125, 10.354], [0.536, 1.276, 6.047], [8.693, 3.921, 7.152], [8.406, 7.182, 8.189], [3.699, 8.804, 12.354], [0.491, 7.145, 8.082], [8.86, 4.739, 10.244], [7.856, 1.852, 9.991], [2.058, 3.404, 5.538], [9.74, 7.282, 9.128], [9.704, 6.106, 10.24], [7.106, 8.995, 10.084], [4.563, 2.6, 8.427], [3.399, 8.903, 10.71], [3.8, 4.594, 13.21], [7.401, 4.976, 10.891], [5.439, 8.671, 7.921], [0.435, 8.909, 11.356], [3.94, 5.146, 5.399], [1.858, 6.798, 5.809], [2.583, 4.828, 9.838], [4.308, 0.776, 6.098], [5.917, 5.559, 11.175], [1.876, 9.483, 10.768], [6.03, 9.64, 9.072], [7.02, 7.79, 6.015], [3.093, 5.997, 13.382], [4.276, 0.372, 13.907], [7.302, 1.797, 8.484], [10.041, 8.604, 10.023], [4.41, 7.724, 5.654], [0.564, 7.515, 6.485], [6.976, 8.408, 11.599], [9.622, 7.086, 5.857], [4.414, 2.258, 5.349], [2.824, 3.383, 10.62], [10.336, 10.022, 12.37], [1.221, 1.483, 8.971], [6.127, 2.892, 8.524], [3.434, 6.524, 6.135], [5.244, 4.763, 12.412], [3.928, 3.719, 7.472], [5.436, 10.142, 5.741], [4.317, 1.161, 7.69], [8.194, 6.815, 6.609], [3.628, 3.622, 5.883], [8.135, 2.38, 7.2], [4.004, 3.938, 14.689], [0.884, 2.815, 6.467], [3.536, 6.479, 7.745], [10.211, 1.256, 9.569], [1.424, 10.497, 6.547], [8.848, 4.271, 8.713], [2.868, 0.084, 5.81], [5.616, 8.594, 6.304], [9.647, 3.548, 11.002], [0.703, 9.109, 6.228], [5.997, 7.12, 11.61], [2.939, 3.611, 12.207], [4.607, 9.784, 10.011], [10.112, 3.799, 6.379], [4.152, 2.722, 9.961], [3.584, 6.033, 9.322], [1.507, 2.741, 7.984], [5.07, 5.529, 9.782], [6.237, 9.587, 12.452], [4.86, 9.53, 13.27], [3.28, 7.408, 10.126], [0.935, 0.98, 17.579], [5.212, 2.169, 16.649], [10.236, 0.634, 22.121], [8.488, 10.018, 21.834], [10.468, 0.665, 19.988], [6.736, 9.696, 23.646], [8.487, 7.294, 21.642], [8.484, 2.045, 21.635], [9.566, 0.3, 18.179], [4.525, 7.527, 18.802], [8.79, 0.274, 16.376], [4.985, 8.548, 23.223], [9.53, 8.786, 18.5], [8.202, 6.722, 17.678], [1.484, 8.55, 23.227], [1.484, 4.772, 21.837], [3.111, 5.463, 20.016], [4.985, 10.019, 21.832], [8.485, 3.295, 23.221], [5.312, 4.412, 17.793], [8.486, 4.769, 21.835], [2.502, 8.34, 15.588], [6.617, 2.605, 18.126], [3.236, 2.003, 23.59], [3.24, 7.254, 23.599], [3.232, 0.46, 19.94], [6.735, 5.883, 22.126], [0.663, 2.497, 15.708], [1.444, 5.045, 18.793], [1.468, 7.216, 18.146], [4.983, 4.771, 21.835], [6.732, 7.255, 23.594], [6.734, 2.003, 23.588], [9.932, 5.6, 19.939], [5.02, 8.587, 14.6], [4.981, 7.296, 21.639], [10.308, 7.655, 15.303], [4.983, 2.045, 21.635], [10.232, 2.002, 23.594], [1.485, 10.02, 21.834], [3.235, 0.634, 22.12], [1.482, 7.298, 21.644], [6.652, 0.167, 15.419], [8.923, 3.621, 20.006], [8.487, 8.548, 23.225], [3.284, 7.462, 17.124], [3.234, 9.696, 23.647], [1.482, 2.047, 21.637], [4.984, 3.295, 23.221], [10.237, 9.694, 23.65], [10.232, 7.252, 23.603], [1.666, 1.716, 19.476], [10.235, 5.885, 22.128], [10.186, 7.194, 17.174], [1.483, 3.298, 23.223], [6.737, 0.632, 22.119], [3.234, 5.886, 22.127], [3.714, 3.579, 16.617], [8.734, 5.236, 14.74], [6.759, 6.19, 20.053], [6.973, 3.728, 19.709], [4.924, 9.775, 19.274], [8.1, 7.619, 19.548], [4.962, 5.68, 19.341], [6.734, 4.444, 23.648], [6.775, 8.997, 19.641], [8.669, 10.463, 14.05], [0.36, 3.335, 19.452], [7.752, 3.682, 16.724], [10.234, 4.443, 23.651], [4.698, 0.415, 15.856], [3.233, 4.444, 23.65], [8.396, 8.01, 12.177], [9.664, 3.817, 15.897], [8.562, 2.012, 18.643], [4.28, 9.616, 17.361], [7.036, 7.27, 14.835], [5.752, 7.575, 15.152], [9.045, 1.428, 12.219], [8.002, 0.155, 15.258], [2.798, 1.597, 16.192], [7.098, 5.6, 16.217], [5.179, 6.802, 16.137], [5.929, 0.918, 19.007], [9.331, 0.282, 12.899], [2.069, 7.646, 13.784], [2.553, 3.216, 18.362], [1.448, 1.678, 16.433], [8.997, 7.104, 13.841], [0.1, 5.182, 17.202], [2.964, 5.441, 17.19], [0.651, 7.623, 12.348]]}, "structure_after_r2SCAN": {"cell_angstrom": [10.5, 10.5, 29.0], "elements": "O Si O O O O Si O O O Si O O Si O O Si Si Si O O Si O O O Si Si O Si O O O Si O O Si Si O O Si O Si O Si O O O O Si Si O O Si O O Si O O Si O O O O O O O Si O O O Si O O O Hf O O O O O Hf O O Hf O O Hf O O O Hf O O O Hf O O O Hf O Hf O O O O O O O O O O O Hf O O Hf Hf Hf O O Hf O O Hf Hf Hf Hf Hf Hf Hf O O O Hf Hf Hf O O O O O O Hf O O In O O O B O B O In O O B In O B In O O O", "tags": "01001000101100110111010010110011010010011000100000010010000101110110111111221222111211221221211221211122211212222211212222212122211111112111121211111111111111111111", "positions_angstrom": [[7.891, 5.193, 6.488], [9.301, 1.957, 10.694], [6.822, 0.282, 8.218], [1.609, 0.13, 8.168], [1.82, 2.141, 10.351], [0.536, 1.276, 6.047], [8.693, 3.921, 7.152], [8.406, 7.182, 8.189], [3.862, 8.82, 12.388], [0.491, 7.145, 8.082], [8.903, 4.71, 10.245], [7.858, 1.871, 9.99], [2.058, 3.404, 5.538], [9.74, 7.282, 9.128], [9.708, 6.112, 10.254], [7.22, 9.019, 9.961], [4.563, 2.6, 8.427], [3.573, 8.87, 10.721], [3.848, 4.622, 13.136], [7.451, 4.9, 10.905], [5.439, 8.671, 7.921], [0.65, 8.951, 11.146], [3.94, 5.146, 5.399], [1.858, 6.798, 5.809], [2.719, 4.827, 9.882], [4.308, 0.776, 6.098], [6.014, 5.623, 11.035], [2.095, 9.481, 10.582], [6.03, 9.64, 9.072], [7.02, 7.79, 6.015], [2.869, 5.829, 13.448], [4.761, 0.152, 14.094], [7.302, 1.797, 8.484], [10.15, 8.652, 9.898], [4.41, 7.724, 5.654], [0.564, 7.515, 6.485], [7.224, 8.447, 11.475], [9.622, 7.086, 5.857], [4.414, 2.258, 5.349], [2.871, 3.353, 10.64], [10.726, 10.164, 12.096], [1.221, 1.483, 8.971], [6.127, 2.892, 8.524], [3.434, 6.524, 6.135], [5.149, 4.96, 12.202], [3.928, 3.719, 7.472], [5.436, 10.142, 5.741], [4.317, 1.161, 7.69], [8.194, 6.815, 6.609], [3.628, 3.622, 5.883], [8.135, 2.38, 7.2], [4.439, 4.069, 14.532], [0.884, 2.815, 6.467], [3.536, 6.479, 7.745], [10.204, 1.257, 9.522], [1.424, 10.497, 6.547], [8.848, 4.271, 8.713], [2.868, 0.084, 5.81], [5.616, 8.594, 6.304], [9.693, 3.517, 10.994], [0.703, 9.109, 6.228], [6.244, 7.157, 11.479], [3.013, 3.528, 12.232], [4.714, 9.817, 10.05], [10.112, 3.799, 6.379], [4.17, 2.665, 9.967], [3.7, 6.016, 9.297], [1.507, 2.741, 7.984], [5.239, 5.564, 9.604], [6.452, 9.584, 12.351], [5.182, 9.348, 13.276], [3.493, 7.359, 10.192], [1.899, 1.122, 17.245], [6.333, 2.457, 16.167], [11.413, 0.727, 21.767], [9.666, 10.11, 21.48], [11.595, 0.712, 19.656], [7.914, 9.788, 23.292], [9.664, 7.387, 21.288], [9.661, 2.137, 21.28], [10.59, 0.419, 17.895], [5.572, 7.714, 18.633], [9.479, 0.446, 16.256], [6.163, 8.641, 22.869], [10.723, 8.914, 18.141], [9.446, 6.898, 17.319], [2.662, 8.643, 22.872], [2.662, 4.864, 21.482], [4.292, 5.538, 19.731], [6.162, 10.112, 21.477], [9.662, 3.388, 22.866], [6.515, 4.566, 17.445], [9.664, 4.862, 21.48], [2.77, 8.095, 15.682], [7.706, 2.697, 17.777], [4.414, 2.096, 23.236], [4.418, 7.347, 23.245], [4.348, 0.562, 19.618], [7.913, 5.976, 21.771], [1.7, 2.675, 15.425], [2.516, 5.204, 18.617], [2.583, 7.304, 18.137], [6.161, 4.863, 21.481], [7.91, 7.348, 23.24], [7.912, 2.096, 23.234], [11.064, 5.764, 19.594], [5.455, 8.146, 14.346], [6.159, 7.388, 21.285], [10.964, 7.655, 14.866], [6.161, 2.137, 21.28], [11.409, 2.095, 23.239], [2.662, 10.112, 21.48], [4.412, 0.727, 21.765], [2.66, 7.39, 21.29], [7.369, -0.076, 15.314], [9.927, 3.783, 19.601], [9.664, 8.64, 22.871], [4.24, 7.622, 16.979], [4.412, 9.789, 23.292], [2.659, 2.14, 21.282], [6.161, 3.388, 22.866], [11.414, 9.787, 23.296], [11.41, 7.345, 23.248], [2.747, 1.809, 19.162], [11.412, 5.978, 21.774], [11.472, 7.43, 16.795], [2.661, 3.39, 22.868], [7.915, 0.725, 21.764], [4.412, 5.978, 21.773], [4.753, 3.774, 16.422], [9.542, 5.214, 14.409], [7.948, 6.278, 19.652], [7.93, 3.711, 19.466], [5.997, 9.798, 18.997], [9.3, 7.749, 19.188], [6.087, 5.828, 18.992], [7.912, 4.536, 23.294], [7.938, 9.129, 19.286], [9.375, 10.342, 14.005], [1.388, 3.414, 19.184], [9.115, 3.934, 16.802], [11.412, 4.535, 23.296], [5.584, 0.596, 15.833], [4.411, 4.536, 23.296], [8.671, 8.152, 12.012], [10.82, 4.111, 15.556], [9.554, 2.016, 18.509], [5.034, 9.653, 17.133], [7.72, 7.192, 14.52], [6.467, 7.447, 14.956], [9.114, 1.306, 12.163], [8.709, 0.082, 15.185], [3.82, 1.793, 16.074], [8.177, 5.722, 16.105], [6.124, 6.859, 16.151], [6.851, 0.925, 18.303], [9.706, 0.247, 12.772], [2.293, 7.717, 13.697], [3.636, 3.346, 18.144], [2.453, 1.868, 16.17], [9.579, 7.07, 13.439], [1.353, 5.417, 16.84], [4.128, 5.597, 17.141], [0.91, 7.659, 12.103]]}, "run_times": ["melt and quench of 2 cells with the learned potential PET-MAD, 64 runs (164 atoms): 2,041 to 6,182 s each on 4 vCPUs (AMD EPYC, Intel Xeon).", "r²SCAN relaxation, 128 runs (164 atoms): 115 to 1,090 s each on 16 vCPUs (AMD EPYC, Intel Xeon).", "HSE06 single point, 4 runs (164 atoms): 442 to 849 s each on 16 vCPUs (AMD EPYC, Intel Xeon)."]}